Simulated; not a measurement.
{"step": "N2H4* → 2 NH2*", "covered_by": "F*, 8 in the cell, or 7.1 a nm²", "face": "Mo(110)", "about": "Part of a network of reactions for the thermal atomic layer deposition of Mo on itself. The slab was cut from the crystal at rev-vdW-DF2's lattice (a = 3.149 Å), and is 6.7 Å thick, with its lowest 50% of atoms held. In rev-vdW-DF2's tests of this slab with Cl, CO and an adatom, a finer k-mesh than the energies' moved an energy of adsorption by up to 0.03 eV (1.5%), a wider cell (where the site was the same) by 0.02 eV (0.8%), and more held layers by 0.02 eV (0.9%), where the percentages are of those energies' mean size. ", "method": "Plane-wave PAW DFT in our DFT code. rev-vdW-DF2 made the structures and vibrations, from starts that learned potentials proposed, and r²SCAN+rVV10, optB88-vdW and RPBE are single points on those structures. optB88-vdW is close kin to rev-vdW-DF2, so their agreement shows little. RPBE has no dispersion, so it binds large fragments too weakly, to the slab and to each other. A star marks what is adsorbed. Energies are electronic, with no zero-point energy unless they say so. PET-MAD ran with D3 dispersion. The slab is Mo64, with its lowest 32 atoms held, in a cell of 1.12 nm² by 22.5 Å, with a dipole correction. Its k-mesh is 2×2 shifted for structures and 3×3 for energies, which are extrapolated from a Gaussian smearing of 0.2 eV. Each energy had a search for lower electronic states. rev-vdW-DF2's also tested for a magnet, and the other methods have spin only where it found one. In a bond or a structure the slab's atoms are marked (s) and the layer's (l), and z is from the slab's highest atom under the layer alone. Atoms count as bonded within 1.22 times the sum of their covalent radii plus 0.1 Å, and hollows of different stacking aren't told apart. Wavenumbers are with the slab held still, so by the reduced mass the stretch of a bond to one of its atoms is too low, by up to about half where that atom is much the lighter. The layer is held still too, so the stretch of a heavy atom's bond to one of its light atoms can be several times too low. The layer's copies are spectators, and whatever the equation names is added to them. Every structure has that same count, which stay whole on the slab but are arranged anew, and its energy is taken against the layer alone, as its own search arranged it, which needn't be the lowest way. What is added can squeeze the spectators into the rest of a small cell, which can cost more than on a wide face at this coverage. Only a metal atom that is added, bare or in a complex, may bond to spectators, and not if one of its ligands is their like. Any other bond to one counts as another species, and so as another step. Whether such a layer would form, or last at a process's temperature, isn't tested here. Each reactant and product is at its lowest found, in a cell of its own with the whole layer.", "the_layer_alone_in_rev-vdW-DF2": {"copies_by_their_bonds": {"F to 2 Mo": 8}}, "search": "The learned potential PET-MAD began 18 scans and 40 guesses with the bonds half made, tried tops in 112 further arrangements of the spectators, and refined the lowest. DFT tried 3 of its lowest paths, and a lower one may exist. Moves between sites, of the spectators too, are taken to be faster than the step.", "known_errors": ["Against 15 barriers of small molecules on Ru, Rh, Ir and NiAl, derived from measurements (three are those of functionals that match molecular beams, one of them RPBE), the mean absolute error was 0.41 eV (46% of the mean size) in rev-vdW-DF2, 0.50 (55%) in r²SCAN+rVV10, 0.35 (39%) in optB88-vdW and 0.16 (18%) in RPBE. On average rev-vdW-DF2 put the 7 from the gas 0.56 eV (77%) too low, the 5 splittings on the surface 0.29 eV (31%) too low and the 3 recombinations 0.28 eV (22%) too high. In rev-vdW-DF2, 29 differences between them of over 0.2 eV (0.87 on average) were 58% off, and 86% had the right sign. So rev-vdW-DF2 missed our pass mark (0.2 eV and 25%, with differences under 50% off and 85% right in sign). RPBE met it. Trends between faces are barely tested. No measured case had a halogen, a precursor or a large ligand, or was on Mo or a silicide.", "That check is of clean faces. Among spectators only two values were checked, water's binding among O on Ru and CO's barrier to burning among O on Rh (with 0.44 of a layer, against the measured 0.5), and the mean absolute error was 0.18 eV (20% of the mean size) in rev-vdW-DF2, 0.33 (37%) in r²SCAN+rVV10, 0.18 (21%) in optB88-vdW and 0.27 (30%) in RPBE. These are too few for a pass.", "A lower arrangement may exist. A fragment that is no step's reactant has seldom had such a start.", "Of 161 random states and tops on covered faces, a search twice as long from another seed found one lower by over 0.1 eV for 29 (18%), by 1.12 eV at most, and only a higher one for 25. It found one for 1 of the 2 that had none.", "In 14 random cases with no spin in the narrower cells, VASP's r²SCAN+rVV10 gave the saddles' heights over their two ends within 0.008 eV of this program's on average (1.0% of their mean size), and 0.04 eV at worst."], "outcome": "The top is a saddle that was converged on DFT's forces, with a negative curvature along its mode. DFT relaxations from its two sides gave the structures before and after it. Those could stop at 0.05 eV/Å, so either may be a shelf and no true minimum.", "top_above_the_reactants_eV": {"covered": {"rev-vdW-DF2": 0.49, "r²SCAN+rVV10": 0.59, "optB88-vdW": 0.45, "RPBE": 0.46, "range": "0.14 eV, 28% of their mean size (0.14 eV without RPBE)"}, "clean": {"rev-vdW-DF2": 0.28, "r²SCAN+rVV10": 0.39, "optB88-vdW": 0.24, "RPBE": 0.27}}, "top_above_the_free_molecule_eV": {"covered": {"rev-vdW-DF2": -1.34, "r²SCAN+rVV10": -1.48, "optB88-vdW": -1.37, "RPBE": -0.35, "range": "1.13 eV, 100% of their mean size (0.14 eV without RPBE)", "signs": "agree"}, "clean": {"rev-vdW-DF2": -1.45, "r²SCAN+rVV10": -1.49, "optB88-vdW": -1.47, "RPBE": -0.64}}, "top_above_the_products_eV": {"covered": {"rev-vdW-DF2": 2.56, "r²SCAN+rVV10": 2.88, "optB88-vdW": 2.53, "RPBE": 2.4, "range": "0.48 eV, 19% of their mean size (0.35 eV without RPBE)"}, "clean": {"rev-vdW-DF2": 2.93, "r²SCAN+rVV10": 3.17, "optB88-vdW": 2.94, "RPBE": 2.84}}, "reaction_energy_eV": {"covered": {"rev-vdW-DF2": -2.07, "r²SCAN+rVV10": -2.29, "optB88-vdW": -2.09, "RPBE": -1.94, "range": "0.35 eV, 17% of their mean size (0.22 eV without RPBE)", "signs": "agree"}, "clean": {"rev-vdW-DF2": -2.65, "r²SCAN+rVV10": -2.78, "optB88-vdW": -2.7, "RPBE": -2.57}}, "rise_of_the_top_from_the_clean_face_eV": {"rev-vdW-DF2": 0.11, "r²SCAN+rVV10": 0.01, "optB88-vdW": 0.1, "RPBE": 0.29, "range": "0.28 eV, 220% of their mean size (0.10 eV without RPBE)", "signs": "too near zero to tell"}, "rates": {"about": "By transition-state theory, at kT/h over the highest in free energy of the top and the two sides, with no tunnelling, diffusion or count of equivalent paths. Where two fragments meet, a constant is per site, and is to be multiplied by both coverages. The adsorbate's atoms vibrate harmonically on a rigid slab, with imaginary modes and those under 50 cm⁻¹ raised to that, which understates the entropy of what is loosely bound. They leave out the layer's own vibrations and the entropy of its arrangements.", "°C": [200, 300, 400], "forward": {"rev-vdW-DF2_zero_point_change_to_the_top_eV": -0.13, "rev-vdW-DF2_prefactor_over_the_top_at_300_°C_per_s": "1.9e+13", "log10_rate_constant_per_s": {"rev-vdW-DF2": [9.3, 10.1, 10.7], "r²SCAN+rVV10": [8.3, 9.3, 10.0], "optB88-vdW": [9.8, 10.5, 11.0], "RPBE": [9.7, 10.4, 10.9], "range": [1.5, 1.2, 1.0], "range_without_RPBE": [1.5, 1.2, 1.0]}}, "backward": {"rev-vdW-DF2_zero_point_change_to_the_top_eV": -0.06, "rev-vdW-DF2_prefactor_over_the_top_at_300_°C_per_s": "3.7e+13", "log10_rate_constant_per_s": {"rev-vdW-DF2": [-13.2, -8.5, -5.1], "r²SCAN+rVV10": [-16.5, -11.2, -7.5], "optB88-vdW": [-12.9, -8.2, -4.9], "RPBE": [-11.5, -7.0, -3.9], "range": [5.0, 4.2, 3.6], "range_without_RPBE": [3.6, 3.0, 2.6]}}, "from_the_gas": {"about": "Of an ideal gas that is trapped at every collision, and then either leaves or takes this step, on 15 sites a nm². It assumes a free way to where the path begins, which may be a ready hole in the layer, so the real chance may be orders of magnitude lower.", "collisions_per_site_and_s_at_10_Pa": [14000.0, 13000.0, 12000.0], "log10_chance_per_collision_if_the_way_in_is_free": {"rev-vdW-DF2": [0.0, 0.0, 0.0], "r²SCAN+rVV10": [0.0, 0.0, 0.0], "optB88-vdW": [0.0, 0.0, 0.0], "RPBE": [-0.6, -1.1, -1.4], "range": [0.6, 1.1, 1.4], "range_without_RPBE": [0.0, 0.0, 0.0]}}}, "in_rev-vdW-DF2": {"apart": {"N2H4*": "N to 1 Mo (×2)", "NH2*": "N to 2 Mo"}, "along_the_path": {"before": {"eV_against_the_top_on_the_structures_mesh": -0.35, "parting_N1–N4_Å": 1.47, "bonded": "N to 1 Mo (×2)"}, "top": {"eV_against_the_top_on_the_structures_mesh": 0.0, "parting_N1–N4_Å": 1.83, "bonded": "N to 1 Mo (×2)"}, "after": {"eV_against_the_top_on_the_structures_mesh": -2.48, "parting_N1–N4_Å": 2.91, "bonded": "N to 2 Mo (×2)"}}, "at_the_top": {"bonds_to_the_slab_Å": {"N1–Mo(s)": [2.14], "N4–Mo(s)": [2.15]}, "own_bonds_Å": {"N1–H2": 1.03, "N1–H3": 1.03, "N1–N4": 1.83, "N4–H5": 1.03, "N4–H6": 1.03}, "bader_charge_e": -0.13, "bader_charges_e": {"N1": -0.86, "H2": 0.41, "H3": 0.39, "N4": -0.86, "H5": 0.41, "H6": 0.39}, "work_function_eV": {"the_layer_alone": 5.54, "with_it": 4.46}, "wavenumbers_cm-1": "509i 138 156 193 403 410 551 558 829 881 916 944 1448 1479 3288 3298 3414 3416", "to_the_nearest_spectators_Å": ["H2–F(l) 2.17", "H5–F(l) 2.17", "H6–F(l) 2.88"], "structure_Å": "N1 0.00 0.00 2.11; H2 0.25 0.89 2.58; H3 0.22 -0.79 2.74; N4 -1.83 0.01 2.10; H5 -2.09 -0.86 2.60; H6 -2.05 0.82 2.69; Mo(s) 0.49 -0.18 0.04; Mo(s) -2.31 0.05 0.00; F(l) 1.01 2.67 1.61; F(l) -2.74 -2.68 1.63; F(l) -1.63 3.42 1.53"}}, "doubts": ["The barrier to getting through the layer from the gas has no estimate here, and may be what limits this step."], "run_times": ["a search for a fragment's layers with the learned potential PET-MAD (90 atoms): 5,253 s on 16 vCPUs (AMD EPYC).", "anneals by molecular dynamics, and relaxations with a learned potential, and not DFT (72 atoms): 98 s on one shared H100.", "relaxations with a learned potential, and not DFT (72 atoms): 1 s on one shared H100.", "rev-vdW-DF2 relaxation of a slab in our DFT code, 5 runs (72 atoms): 40 to 56 s each on 16 vCPUs (AMD EPYC).", "rev-vdW-DF2 single point on a slab in our DFT code, with a search for lower electronic states, 3 runs (72 to 78 atoms): 21 to 1,326 s each on 16 vCPUs (AMD EPYC, Intel Xeon).", "a search for a fragment's poses with the learned potential PET-MAD (70 atoms): 176 s on 16 vCPUs (AMD EPYC).", "a search for a step's saddles with the learned potential PET-MAD, 2 runs (70 to 78 atoms): 758 to 1,514 s each on 16 vCPUs (AMD EPYC, Intel Xeon).", "a search for a fragment's poses among spectators with the learned potential PET-MAD (78 atoms): 225 s on 16 vCPUs (AMD EPYC).", "rev-vdW-DF2 search for a saddle and its ends in our DFT code, with the learned potential PET-MAD choosing the steps (78 atoms): 1,155 s on 16 vCPUs (AMD EPYC).", "r²SCAN+rVV10 single point on a slab in our DFT code, with a search for lower electronic states, 2 runs (72 to 78 atoms): 111 to 328 s each on 16 vCPUs (AMD EPYC, Intel Xeon).", "optB88-vdW single point on a slab in our DFT code, with a search for lower electronic states, 2 runs (72 to 78 atoms): 48 to 135 s each on 16 vCPUs (AMD EPYC, Intel Xeon).", "RPBE single point on a slab in our DFT code, with a search for lower electronic states, 2 runs (72 to 78 atoms): 32 to 138 s each on 16 vCPUs (AMD EPYC, Intel Xeon).", "rev-vdW-DF2 force constants of an adsorbate by finite differences in our DFT code (78 atoms): 477 s on 16 vCPUs (AMD EPYC)."]}